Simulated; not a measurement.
{"formula": "Ba2EuCl7", "space_group": "P2_1/c", "property": "refractive index and optical absorption", "method": {"name": "r²SCAN+rVV10 by independent particles, moved to HSE06's gap, without excitons, local fields, phonons or spin–orbit coupling", "program": "dft", "known_error": "We have no test on magnets, and in our tests on 54 other crystals with direct gaps over 1.2 eV, it missed the refractive index measured below the gap by 3% on average."}, "notes": ["Spin–orbit coupling, which is left out, splits a partly filled f shell, and may change the gap and this spectrum markedly.", "The onsets share the error of HSE06's gap. We have no test on trivalent europium, whose empty 4f level may set the gap, and in our tests on three chalcogenides of divalent europium, whose gaps start from 4f levels, HSE06 was 1 to 1.5 eV narrower than the measured gap.", "Coordinates of k are in the reciprocal axes of the conventional cell.", "The remaining notes are on the crystal's structure and ground state.", "r²SCAN puts Eu's filled 4f levels too high, which narrows the gap of a compound of divalent Eu or closes it, and its volume can be 5% too small. It also binds trivalent Eu too weakly, by about 0.6 eV for each Eu atom beyond its usual error, in our test against measurement.", "Beside the open 4f shell of trivalent Ce, Eu or Yb, the gap in r²SCAN+rVV10 usually opens at the 4f levels, and was 4 to 8 times too narrow in our tests on five oxides.", "r²SCAN+rVV10 can choose the wrong magnetic order, or give one to a crystal that really has none."], "caution": "Some of these results are doubtful; see the notes after them.", "structure": {"cell": {"a": 6.76, "b": 15.627, "c": 10.562, "beta": 90.84}, "sites": [["Ba", "4e", 0.2344, 0.062, 0.3254], ["Ba", "4e", 0.2332, 0.7217, 0.4483], ["Eu", "4e", 0.2881, 0.1251, 0.7859], ["Cl", "4e", 0.0102, 0.2419, 0.3059], ["Cl", "4e", 0.0106, 0.1036, 0.584], ["Cl", "4e", 0.2094, 0.5455, 0.2861], ["Cl", "4e", 0.2179, 0.1435, 0.0387], ["Cl", "4e", 0.3473, 0.57, 0.6215], ["Cl", "4e", 0.4936, 0.604, 0.9312], ["Cl", "4e", 0.4942, 0.7265, 0.2025]], "relaxed_in": "r²SCAN+rVV10", "starting_structure": "a measured one from the Crystallography Open Database"}, "values": {"refractive_index_at_long_wavelengths": 1.88, "electronic_permittivity": 3.53, "refractive_index_at_589_nm": 1.6, "refractive_index_at_589_nm_by_polarisation": {"nearly perpendicular to the ab plane": 1.17, "along b": 1.5, "at 7° from a": 2.14}, "birefringence_at_long_wavelengths": 0.04, "birefringence_at_589_nm": 0.968, "abbe_number": null, "onset_of_direct_absorption_at_1_per_μm_eV": 1.98, "onset_above_band_gap_eV": 0.05, "onset_of_direct_absorption_at_10_per_μm_eV": 2.01, "direct_absorption_at_589_nm_per_μm": 7.8, "efficiency_of_an_ideal_solar_cell_0.5_μm_thick_by_direct_absorption_percent": 22.5}, "ground_state": {"method": "r²SCAN+rVV10", "program": "dft", "energy_above_hull_meV_per_atom": 21, "magnetic_order": "ferromagnetic", "kind_of_order_is_decided_in_this_method": false}, "notes_on_the_results": {"notes": ["Every transition is moved up by 1.72 eV, which makes the least direct gap 1.98 eV, as in HSE06. The band gap in HSE06 is 1.93 eV, and without phonons nothing is absorbed between the two.", "The transition across r²SCAN+rVV10's least direct gap, at a point near k = (0.25, 0, −0.07), is forbidden or nearly so: its Kane energy 2|p|²/m is under 0.01 eV. No transition at that point up to 3.0 eV higher has a mean Kane energy of 1 eV. But absorption is strong just above that gap, so the transition across the least direct gap doesn't describe the edge.", "The polarisations' onsets lie close together: their spread, from where one reaches 1 per μm to where all do, is 0.01 eV.", "Up to 9 eV, the mean ε₂, smoothed by 0.1 eV, has a peak of 1.8 at 2.3 eV.", "Light of 589 nm lies above the direct gap, so the index there is the real part of a complex one, which we haven't tested and which can change fast with the wavelength. The mean index doesn't rise from 656 nm to 486, where it is 2.19 and 1.69, so it has no Abbe number.", "The mean indices, the absorption, its onsets and the efficiency are from n and k averaged over the three principal polarisations, whose permittivities are the eigenvalues of the complex tensor. The electronic permittivity is the mean of those eigenvalues in the static limit, and so needn't be the mean index squared. At 589 nm the three polarisations have indices of 1.17, 1.50 and 2.13, and coefficients 4πk/λ of 14, 7.8 and 1.1 per μm. Where the polarisations differ much, a real film or powder can be far from their mean, depending on its grains' size and orientation.", "Sunlight (AM1.5G) offers 16.2 mA/cm² above the band gap of 1.93 eV, of which a film 500 nm thick on a mirror, with no reflection at its front, absorbs 15.0. With only the radiative loss of a perfect absorber with that gap, a film's efficiency would be 22.5%. That is as uncertain as the absorption near the edge.", "The shift exceeds the gap that it corrects, so the strength of the absorption near the edge is uncertain. Where that absorption is strong, the index is uncertain too, even at long wavelengths. In a magnet one shift for all transitions is crude, and those within an ion's own shell, which colour many such crystals, are missing. r²SCAN+rVV10 misplaces the f levels of Eu, so the transitions from or to them are unreliable.", "The remaining notes are on the crystal's structure and ground state.", "Learned potentials relaxed some other structures of this formula and put them higher, and DFT didn't calculate them, so one may still be lower.", "Its Eu has a moment of about 6 μB, which marks it as trivalent, or nearly so. The real trivalent ion has no moment in its ground state, since its orbital moment, which is left out here, cancels its spin. r²SCAN+rVV10 also puts its one empty majority-spin 4f level at or just above the Fermi level, which closes any real gap or makes it far too narrow.", "The magnetic order is undecided, since the lowest states are too close to rank with confidence.", "The gap depends on the order: in r²SCAN+rVV10 and on the same k-points, another state, with opposed spins and no net moment, has a gap that is 0.07 eV wider."]}, "run_times": {"this_property": ["HSE06 single point with band energies (40 atoms, 6 k-points, bands at 7 k-points, spin-polarised): 1.7 min on 32 vCPUs (AMD EPYC).", "r²SCAN+rVV10 single point with independent-particle optics (40 atoms, 48 k-points, 24-point k-mesh for the optics, 469 bands, k·p interpolation between the k-points, spin-polarised): 4.4 min on 16 vCPUs (AMD EPYC).", "r²SCAN+rVV10 single point with independent-particle optics (40 atoms, 48 k-points, 1 k-point for the optics, 139 empty bands, spin-polarised): 7.2 min on 16 vCPUs (AMD EPYC).", "Together these used 4.0 vCPU-hours."]}}